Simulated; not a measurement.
{"material": "amorphous SiO₂/largely crystalline HfO₂ with an oxide layer of 50% Dy and 50% Lu", "family": "dipole layers between amorphous silica and largely crystalline hafnia", "design": {"dopant": "Lu", "codopant": "Dy", "share": 50}, "added_cations_1e14_per_cm2": {"Dy": 3.63, "Lu": 3.63}, "method": "Learned potentials made this structure. NEP89 quenched the two films, and PET-MAD relaxed them, and then, with every mass set to 25 u, melted the middle of the stack at 5000 K, held it at 3200 K for 4.5 ps, cooled it to 1400 K in 9 ps and then to 100 K, and relaxed it. r²SCAN in our DFT code at 500 eV (PAW, Γ point, dipole correction) then relaxed it for up to 12 steps, towards 0.12 eV/Å. Atoms tagged 0 stayed where the potentials put them, and those tagged 2 moved as one body. The undoped stacks' and crystalline oxides' values were calculated beforehand in our DFT code, with the same PAW files. A threshold shift is the vacuum step of a blank, which is the same stack with a layer of HfO₂, less this stack's. The learned potential is poor for open 4f shells, so it melted Y in place of Dy, and only the DFT relaxation tells the two apart. There Dy is trivalent, with its 4f electrons held in the core, so their levels are left out of the gap.", "check_against_measurements": "This method missed its check: for six elements, differences between mean shifts were 0.32 V off, where 0.25 was allowed and predicting no change gives 0.44. That supports a large change's direction, and not its size. The other quantities are unchecked. Measured with Dy alone, in other stacks: about −0.25 V from a 1 nm cap, of which an unknown share reached the interface (Van Elshocht et al., Journal of Vacuum Science and Technology B 27, 209, 2009). No measured shift was compared for Lu.", "limits": "There is no silicon channel, gate metal or fixed charge, and the layer was put at the interface by hand. The potentials have no explicit long-range electrostatics. PET-MAD's energies favour large dipoles more than r²SCAN's do, so it probably exaggerates differences between layers. The slab's free faces can set its gap. The melt's height is fixed by an assumed volume for each oxide, which the added thickness mostly repeats.", "note": "This is one small glass. Its step scatters from glass to glass by 0.6 to 1.2 V, depending on the layer, so only the mean of many is a prediction. A state's shares are as our DFT code divides it among the atoms, and another division would give other shares.", "caution": "Some of these results are doubtful; see the notes after them.", "zero_of_the_shifts": "The blank only adds HfO₂ to HfO₂, which should shift nothing, yet its vacuum step lies 0.26 ± 0.05 V from that of the stack with no layer, for an unknown cause. So the zero of these shifts is unsure by about that much, and those from the blank were mostly more negative than the measured ones.", "threshold_shift_of_all_cells_V": {"mean": -0.386, "standard_error": 0.072, "cells": 128, "mean_from_the_stack_with_no_layer": -0.121}, "r2SCAN": {"vacuum_step_hafnia_less_silica_eV": 0.071, "slab_gap_eV": 4.062, "highest_filled_state_shares": {"O": 0.94, "Si": 0.01, "Hf": 0.04, "Lu": 0.01, "Dy": 0.0}, "lowest_empty_state_shares": {"O": 0.59, "Si": 0.07, "Hf": 0.16, "Lu": 0.07, "Dy": 0.11}, "threshold_shift_V": -0.525, "largest_force_left_eV_per_angstrom": 0.088, "dopants": {"Dy": {"effective_coordination_number": 6.14, "oxygen_bond_angstrom": 2.312, "share_of_its_oxygens_on_Si": 0.47, "share_of_its_oxygens_on_Hf": 0.53}, "Lu": {"effective_coordination_number": 5.12, "oxygen_bond_angstrom": 2.181, "share_of_its_oxygens_on_Si": 0.21, "share_of_its_oxygens_on_Hf": 0.74}}, "Si_O_Si_bridges": 41, "oxygens_on_one_Si": 14, "O_O_bonds": 0}, "structure_from_the_learned_potentials": {"cell_angstrom": [10.5, 10.5, 30.0], "elements": "O O Si Si Si O O O Si O O Si O O Si O Si O Si Si O O O O O Si O Si O O O O Si O Si Si O O Si O O O O Si O O O O O O Si O O Si O O O O O O Si O Si O Si Si O O O Si Si O O O O O O O Hf O O Hf O Hf O Hf Hf O Hf O Hf Hf O O Hf O O O Hf O O O O O O Hf O O Hf O O Hf O O Hf O Hf O Hf O Hf Hf Hf O Hf O Hf O O O Hf O O O O O O O O O Hf O O Hf Lu Lu O Lu Lu O O Dy Dy O O O O O O O O Dy Dy O", "tags": "11100011100110011011101000011110000000100010011110101111001111101011100022111121112122111221121122212221122111211111211112212211121212112211111211111111111111111111", "positions_angstrom": [[5.698, 8.843, 10.856], [9.646, 1.179, 10.366], [9.927, 6.372, 10.386], [5.177, 0.056, 7.186], [10.236, 8.836, 7.572], [8.065, 0.122, 8.885], [4.794, 7.437, 12.965], [3.444, 9.955, 10.146], [4.422, 2.344, 11.421], [1.141, 4.42, 7.965], [4.697, 5.555, 6.005], [10.405, 4.276, 12.202], [9.491, 3.634, 13.424], [2.021, 5.082, 5.601], [1.091, 3.98, 6.399], [1.038, 5.25, 12.782], [8.655, 8.282, 12.258], [6.965, 6.523, 7.149], [9.151, 10.197, 9.94], [4.891, 4.904, 9.878], [0.893, 6.274, 9.665], [5.476, 10.496, 8.749], [8.562, 6.782, 9.582], [4.266, 1.364, 6.787], [8.49, 2.088, 7.156], [3.159, 6.142, 6.131], [2.283, 10.496, 5.815], [5.053, 10.18, 10.272], [9.999, 7.454, 11.636], [1.428, 0.505, 11.116], [5.45, 6.244, 10.608], [9.384, 10.019, 6.776], [2.674, 8.983, 6.329], [4.204, 9.258, 6.906], [2.622, 1.268, 6.799], [8.585, 3.684, 6.812], [8.774, 4.814, 7.993], [2.877, 6.382, 7.718], [2.526, 0.76, 9.922], [6.706, 0.15, 6.58], [2.934, 7.616, 5.447], [1.292, 8.655, 7.161], [3.324, 2.851, 15.643], [8.154, 0.487, 7.307], [1.854, 2.555, 6.221], [8.515, 9.523, 11.239], [3.243, 4.947, 9.77], [9.196, 8.714, 13.704], [5.231, 3.662, 10.884], [9.471, 7.399, 7.379], [10.061, 2.223, 14.122], [7.084, 4.106, 6.222], [7.331, 7.364, 12.199], [0.186, 1.438, 11.538], [5.319, 0.962, 11.277], [9.176, 2.278, 15.48], [10.009, 3.853, 5.966], [5.543, 4.683, 8.369], [3.753, 2.538, 12.891], [2.397, 9.116, 13.919], [5.771, 7.444, 11.688], [4.651, 9.989, 15.159], [4.604, 3.524, 16.425], [2.164, 1.002, 8.359], [6.137, 9.753, 15.864], [2.068, 5.464, 8.782], [10.011, 1.059, 12.986], [3.26, 2.14, 10.3], [1.149, 2.439, 14.36], [8.352, 6.4, 8.011], [6.032, 5.204, 6.895], [10.206, 9.215, 9.152], [9.512, 3.286, 22.908], [2.006, 10.147, 22.289], [6.876, 9.135, 20.31], [9.802, 0.27, 18.91], [6.141, 9.542, 17.477], [0.362, 7.975, 15.892], [3.448, 8.547, 22.738], [1.487, 0.697, 16.293], [5.19, 3.626, 19.756], [7.166, 2.279, 16.494], [10.09, 8.631, 24.553], [6.032, 3.525, 21.659], [2.036, 1.552, 24.214], [3.217, 1.51, 22.551], [8.637, 7.742, 15.617], [5.186, 5.646, 21.569], [8.768, 2.244, 19.488], [4.266, 3.329, 22.704], [8.823, 1.368, 22.704], [0.7, 10.341, 20.509], [7.842, 0.878, 20.68], [6.947, 4.703, 23.449], [6.124, 0.03, 21.714], [4.477, 10.435, 19.296], [9.902, 6.981, 22.667], [7.349, 7.694, 24.479], [6.074, 6.567, 23.528], [5.025, 1.644, 21.133], [10.017, 10.122, 22.413], [1.641, 3.503, 22.415], [2.117, 8.598, 24.368], [6.935, 2.095, 22.713], [2.627, 6.408, 14.648], [0.763, 6.873, 24.128], [1.86, 6.762, 22.429], [2.417, 1.634, 20.633], [6.215, 7.24, 20.526], [2.515, 5.003, 20.671], [2.029, 4.978, 24.437], [4.171, 1.884, 19.294], [8.528, 6.159, 16.862], [8.828, 9.068, 17.168], [7.766, 9.89, 18.656], [3.316, 8.179, 16.708], [8.856, 5.19, 22.669], [8.238, 3.671, 17.653], [1.22, 3.38, 20.352], [9.404, 6.277, 14.383], [1.088, 6.772, 20.347], [3.16, 5.123, 22.729], [0.648, 3.335, 24.109], [9.522, 4.956, 11.065], [8.519, 8.49, 23.074], [10.032, 1.37, 24.396], [3.636, 8.695, 18.737], [10.252, 5.118, 20.797], [7.451, 1.298, 18.216], [7.516, 10.284, 23.072], [3.866, 8.067, 14.672], [10.053, 5.161, 24.449], [0.092, 8.467, 20.408], [5.533, 8.338, 22.291], [7.939, 3.848, 20.529], [3.192, 8.248, 20.795], [4.078, 6.714, 23.789], [4.444, 10.471, 22.976], [7.733, 6.643, 19.458], [7.596, 6.839, 22.082], [8.93, 5.306, 18.833], [5.028, 7.162, 18.969], [10.483, 3.192, 18.724], [0.824, 10.22, 24.002], [4.012, 5.277, 19.124], [1.338, 2.725, 16.964], [2.602, 3.169, 18.652], [0.435, 9.686, 17.28], [9.252, 4.649, 15.608], [0.656, 2.982, 11.561], [2.468, 6.867, 18.827], [1.738, 6.465, 16.825], [0.725, 7.432, 13.704], [10.288, 1.823, 20.964], [4.013, 4.915, 16.997], [6.691, 8.349, 15.236], [0.845, 4.561, 15.984], [0.153, 6.219, 18.517], [5.122, 2.31, 17.421], [1.838, 9.785, 18.873], [5.983, 3.652, 15.547], [2.546, 4.223, 14.011], [2.854, 0.754, 14.573], [6.972, 0.59, 15.501]]}, "structure_after_r2SCAN": {"cell_angstrom": [10.5, 10.5, 30.0], "elements": "O O Si Si Si O O O Si O O Si O O Si O Si O Si Si O O O O O Si O Si O O O O Si O Si Si O O Si O O O O Si O O O O O O Si O O Si O O O O O O Si O Si O Si Si O O O Si Si O O O O O O O Hf O O Hf O Hf O Hf Hf O Hf O Hf Hf O O Hf O O O Hf O O O O O O Hf O O Hf O O Hf O O Hf O Hf O Hf O Hf Hf Hf O Hf O Hf O O O Hf O O O O O O O O O Hf O O Hf Lu Lu O Lu Lu O O Dy Dy O O O O O O O O Dy Dy O", "tags": "11100011100110011011101000011110000000100010011110101111001111101011100022111121112122111221121122212221122111211111211112212211121212112211111211111111111111111111", "positions_angstrom": [[5.845, 8.792, 10.781], [9.724, 1.228, 10.254], [9.982, 6.386, 10.387], [5.177, 0.056, 7.186], [10.236, 8.836, 7.572], [8.065, 0.122, 8.885], [5.072, 7.374, 12.931], [3.524, 9.899, 10.164], [4.56, 2.288, 11.378], [1.141, 4.42, 7.965], [4.697, 5.555, 6.005], [10.682, 4.278, 12.144], [9.878, 3.606, 13.42], [2.021, 5.082, 5.601], [1.091, 3.98, 6.399], [1.377, 5.206, 12.67], [8.885, 8.321, 12.279], [6.965, 6.523, 7.149], [9.189, 10.236, 9.932], [4.929, 4.901, 9.88], [0.922, 6.3, 9.62], [5.476, 10.496, 8.749], [8.598, 6.75, 9.587], [4.266, 1.364, 6.787], [8.49, 2.088, 7.156], [3.159, 6.142, 6.131], [2.283, 10.496, 5.815], [5.137, 10.125, 10.272], [10.171, 7.492, 11.581], [1.487, 0.464, 11.026], [5.595, 6.206, 10.588], [9.384, 10.019, 6.776], [2.674, 8.983, 6.329], [4.204, 9.258, 6.906], [2.622, 1.268, 6.799], [8.585, 3.684, 6.812], [8.774, 4.814, 7.993], [2.877, 6.382, 7.718], [2.618, 0.712, 9.893], [6.706, 0.15, 6.58], [2.934, 7.616, 5.447], [1.292, 8.655, 7.161], [3.785, 2.733, 15.561], [8.154, 0.487, 7.307], [1.854, 2.555, 6.221], [8.668, 9.595, 11.298], [3.278, 4.973, 9.765], [9.526, 8.676, 13.706], [5.302, 3.637, 10.838], [9.471, 7.399, 7.379], [10.412, 2.138, 14.041], [7.084, 4.106, 6.222], [7.562, 7.393, 12.148], [0.29, 1.459, 11.414], [5.449, 0.9, 11.258], [9.581, 2.178, 15.418], [10.009, 3.853, 5.966], [5.543, 4.683, 8.369], [3.952, 2.451, 12.862], [2.749, 9.077, 13.904], [6.004, 7.41, 11.637], [5.074, 9.871, 15.128], [5.093, 3.438, 16.277], [2.164, 1.002, 8.359], [6.584, 9.629, 15.792], [2.068, 5.464, 8.782], [10.166, 1.061, 12.866], [3.395, 2.068, 10.262], [1.51, 2.275, 14.218], [8.352, 6.4, 8.011], [6.032, 5.204, 6.895], [10.206, 9.215, 9.152], [10.259, 3.09, 22.873], [2.753, 9.951, 22.254], [7.216, 9.018, 20.118], [10.458, 0.128, 18.828], [6.682, 9.366, 17.399], [0.818, 7.815, 15.839], [4.196, 8.351, 22.703], [1.99, 0.616, 16.241], [5.819, 3.522, 19.724], [7.626, 2.164, 16.444], [10.838, 8.435, 24.518], [6.734, 3.344, 21.57], [2.784, 1.356, 24.179], [3.965, 1.314, 22.516], [9.07, 7.636, 15.622], [5.887, 5.456, 21.582], [9.425, 2.007, 19.41], [5.013, 3.133, 22.669], [9.57, 1.172, 22.669], [1.366, 10.137, 20.471], [8.581, 0.555, 20.584], [7.694, 4.507, 23.414], [6.855, -0.153, 21.706], [4.879, 10.4, 18.86], [10.65, 6.785, 22.632], [8.096, 7.498, 24.444], [6.821, 6.371, 23.493], [5.727, 1.397, 20.998], [10.764, 9.926, 22.378], [2.388, 3.307, 22.38], [2.865, 8.402, 24.333], [7.665, 1.873, 22.564], [2.952, 6.34, 14.582], [1.51, 6.677, 24.093], [2.607, 6.566, 22.394], [3.092, 1.469, 20.606], [6.77, 7.076, 20.49], [3.165, 4.818, 20.629], [2.776, 4.782, 24.402], [4.764, 1.774, 19.227], [9.025, 6.049, 16.861], [9.382, 8.971, 17.116], [8.287, 9.759, 18.585], [3.762, 8.004, 16.665], [9.603, 4.994, 22.634], [8.795, 3.536, 17.53], [1.861, 3.192, 20.348], [9.814, 6.201, 14.34], [1.645, 6.512, 20.342], [3.907, 4.927, 22.694], [1.396, 3.139, 24.074], [9.668, 4.985, 11.129], [9.266, 8.294, 23.039], [10.78, 1.174, 24.361], [4.278, 8.52, 18.664], [10.914, 4.869, 20.827], [7.994, 1.17, 18.165], [8.263, 10.088, 23.037], [4.196, 7.998, 14.642], [10.8, 4.965, 24.414], [0.761, 8.257, 20.45], [6.28, 8.142, 22.256], [8.596, 3.614, 20.416], [4.162, 8.191, 20.732], [4.826, 6.518, 23.754], [5.191, 10.275, 22.941], [8.329, 6.457, 19.478], [8.316, 6.684, 22.018], [9.449, 5.107, 18.769], [5.656, 6.923, 18.855], [11.064, 3.061, 18.703], [1.572, 10.024, 23.967], [4.58, 5.102, 18.99], [1.866, 2.609, 16.953], [3.172, 3.032, 18.607], [1.029, 9.543, 17.221], [9.698, 4.534, 15.563], [0.811, 2.982, 11.39], [3.028, 6.712, 18.843], [2.208, 6.334, 16.813], [1.073, 7.372, 13.639], [10.954, 1.627, 20.923], [4.459, 4.819, 16.841], [7.149, 8.235, 15.158], [1.335, 4.41, 15.89], [0.699, 6.005, 18.516], [5.637, 2.299, 17.342], [2.4, 9.501, 18.837], [6.481, 3.551, 15.426], [2.82, 4.168, 14.029], [3.285, 0.709, 14.478], [7.4, 0.482, 15.446]]}, "notes_on_the_results": {"known_limit": "Where our DFT code holds a lanthanide's 4f shell in the core, it uses pslibrary's PAW files with an added f projector. That projector was set by agreement with VASP, so a repeat in VASP isn't wholly independent. "}, "run_times": ["melt and quench of 2 cells with the learned potential PET-MAD, 64 runs (164 atoms): 3,044 to 5,144 s each on 4 vCPUs (AMD EPYC).", "r²SCAN relaxation in our DFT code, 128 runs (164 atoms): 127 to 1,263 s each on 16 vCPUs (AMD EPYC, Intel Xeon).", "HSE06 single point in our DFT code, 4 runs (164 atoms): 567 to 900 s each on 16 vCPUs (AMD EPYC)."]}